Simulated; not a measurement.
{"formula": "Cs3RbAu2Sb2", "space_group": "Pm", "property": "Mössbauer parameters", "of": {"nucleus": "121Sb"}, "method": {"name": "r²SCAN+rVV10", "program": "dft", "known_error": "In our tests its isomer shifts missed 16 measured ones by 0.5 mm/s on average, and its quadrupole couplings missed 83 measured ones of various elements, three of them Sb's, by 10% in the median."}, "notes": ["The parameters are for atoms at rest. Velocities are for the γ ray of 37.13 keV. The coupling is eQVzz, for the ground level's tabulated quadrupole moment Q of −543 mb (Stone, IAEA, INDC(NDS)-0833, 2021). A site's number counts its element's sites in the structure's order.", "The isomer shift is against InSb, from the density at the nucleus by a straight line that is fitted to the measured shifts of 16 sites. In our tests that line put InSb itself at +0.47 mm/s, and not at zero. How well it ranks similar crystals hasn't been tested.", "Spin–orbit coupling is left out, which can move the gradients at and beside Au and Sb. In our tests it moved some heavy elements' by next to nothing, and Bi's in Bi₂Se₃ by over half.", "The remaining notes are on the crystal's structure and ground state.", "Without spin–orbit coupling, a narrow gap in r²SCAN+rVV10 of a compound of Sb, Te, Hg or Tl can be too wide as well as too narrow."], "caution": "The crystal's structure or ground state is in some doubt; see the notes after the results.", "structure": {"cell": {"a": 6.608, "b": 7.033, "c": 7.309, "beta": 110.34}, "sites": [["Cs", "1a", 0, 0, 0], ["Cs", "1a", 0.3536, 0, 0.6812], ["Cs", "1b", 0.0435, 0.5, 0.296], ["Rb", "1b", 0.6979, 0.5, 0.6141], ["Au", "2c", 0.5188, 0.2504, 0.1542], ["Sb", "1a", 0.7533, 0, 0.4118], ["Sb", "1b", 0.3002, 0.5, 0.8862]], "relaxed_in": "r²SCAN+rVV10", "starting_structure": "a calculated one from the Open Quantum Materials Database"}, "values": {"sites": {"Sb1": {"isomer_shift_mm_per_s": 0.92, "quadrupole_coupling_mm_per_s": 7.09, "Vzz_1e21_V_per_m2": -16.2, "asymmetry": 0.26, "Vzz_axis": "at 87° to its shortest bond (to Au)"}, "Sb2": {"isomer_shift_mm_per_s": 0.92, "quadrupole_coupling_mm_per_s": 5.4, "Vzz_1e21_V_per_m2": -12.3, "asymmetry": 0.07, "Vzz_axis": "at 86° to its shortest bond (to Au)"}}, "mean_isomer_shift_mm_per_s": 0.92}, "ground_state": {"method": "r²SCAN+rVV10", "program": "dft", "energy_above_hull_meV_per_atom": 4, "magnetic_order": "none"}, "notes_on_the_results": {"notes": ["By Löwdin's projections, Sb1's valence shell holds 1.64 s and 3.99 p electrons, of which the p orbital along the axis of Vzz holds 1.44 electrons, and the two across it 1.28 each on average; Sb2's valence shell holds 1.66 s and 4.02 p electrons, of which the p orbital along the axis of Vzz holds 1.47 electrons, and the two across it 1.28 each on average. These counts move charge from anions to cations, so they compare only between sites with like neighbours, and to about 0.03 electron. In our tests an imbalance of under 0.2 electron followed the gradient poorly. In a few test crystals an s electron was worth about −19 mm/s of shift, and a p electron +1.", "The remaining notes are on the crystal's structure and ground state.", "The crystal's relaxation moved far from the starting structure."]}, "run_times": {"this_property": ["r²SCAN+rVV10 single point with electric field gradients (8 atoms, 120 k-points): 38 s on 4 vCPUs (Intel Xeon).", "r²SCAN+rVV10 single point (8 atoms, 120 k-points): 69 s on 4 vCPUs (Intel Xeon).", "Together these used 7.1 vCPU-minutes."]}}